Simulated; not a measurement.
{"formula": "Ca3Fe2Si3O12", "space_group": "Ia-3d", "property": "the elastic constants, and the bulk, shear and Young's moduli", "method": {"name": "small strains, starting from the crystal as relaxed in r²SCAN", "program": "VASP 6.6.1", "run_in": "r²SCAN", "as_run": ["VASP strained the relaxed crystal, in r²SCAN."], "in_general": "The cell is strained slightly along each independent direction, its atoms are relaxed, and the elastic constants are read from the stresses, in the ground state's own method and magnetic order. The moduli are Hill's means for a dense polycrystal at 0 K. They say how a perfect crystal gives at first, and nothing of when it yields or breaks. Our DFT code, VASP or ABINIT gives the forces and stresses, and our own scripts fit the constants to them. Outside our DFT code they also relax the atoms, and they correct VASP's stress for its cutoff."}, "notes": ["VASP strained the relaxed crystal, in r²SCAN."], "values": {"bulk_modulus_in_GPa": 155, "shear_modulus_in_GPa": 87, "Young's_modulus_in_GPa": 221}, "structure": {"cell": {"a": 12.059}, "sites": [["Ca", "24c", 0.125, 0, 0.25], ["Fe", "16a", 0, 0, 0], ["Si", "24d", 0.375, 0, 0.25], ["O", "96h", 0.0395, 0.0491, 0.6556]], "relaxed_in": "r²SCAN", "starting_structure": "a measured one from the Crystallography Open Database"}, "notes_on_the_results": {"notes": ["Elastic constants in GPa (atoms relaxed under strains of about 1%, averaged over magnetic domains): C₁₁ = 283, C₁₂ = 90.6, C₄₄ = 82.1.", "A polycrystal, by Hill's mean: bulk modulus 155 GPa, shear modulus 87.4 GPa, Young's modulus 221 GPa, Poisson's ratio 0.26."]}, "run_times": {"this_calculation": ["The learned potential PET-OMat, finite-difference Hessian to precondition DFT's relaxation, 5 runs (80 atoms): 21 to 39 s each on 4 vCPUs (AMD EPYC), summing to 2.5 min.", "VASP, r²SCAN relaxation in a fixed cell for the elastic constants, 5 runs (80 atoms, 3×3×3 k-mesh, spin-polarised): from 2.6 h to 3.4 h (both of those: 3 steps) on 32 vCPUs (AMD EPYC), summing to 15 h.", "Together these used 487 vCPU-hours."]}}